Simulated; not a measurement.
{"formula": "Y6PdSe2S3", "space_group": "C2/m", "property": "orbital make-up of the electronic states", "method": {"name": "r²SCAN, with Löwdin's projections of the states", "program": "our DFT code", "known_error": "In our tests on 61 crystals, our DFT code and VASP agreed within 0.05 eV on a centre and 1 point on a share nine times in ten, but another choice of orbitals often changes a share by 10 to 60% of itself, and typically moves a centre by 0.1 eV, or by 0.3 for an early metal's d and 0.7 for a metal's p."}, "notes": ["Our DFT code projects the states on free atoms' orbitals, made orthogonal by Löwdin's method, and our own script averages over energy, so counts and shares are approximate.", "A shell's centre is the mean energy of the middle 80% of its filled states, over all its element's atoms, and its marks are the means around their 10% and 90% points. Its count includes its share of the bonds, so a formally empty shell has one too.", "Energies are from the Fermi level, and states are counted down to −12 eV, or −17 for Y 4d, Se 4p and S 3p. A shell may have gaps between its marks, so its centre is a mean and needn't be a level. Weight in a distant band can pull a mark far out, and the centre too.", "Densities of states are of both spins, and are converged to about 5%, except beside narrow peaks and in dips. Those at the Fermi level are averaged over about 0.1 eV, so beside a steep edge they take in its tail.", "The rest of the states lies in shells that aren't named, such as most elements' outer s, or in no orbital, as between the atoms. Most metals' empty p shells aren't projected on, so their neighbours' counts and shares take in part of that weight.", "The d shell of Y is wide enough to take in part of the neighbours' states, so its weight in the filled states and at the Fermi level can be too high.", "These states are calculated without spin–orbit coupling, which would split Se 4p."], "structure": {"cell": {"a": 17.509, "b": 3.951, "c": 8.07, "beta": 103.2}, "sites": [["Y", "4i", 0.1633, 0, 0.5954], ["Y", "4i", 0.1675, 0, 0.0739], ["Y", "4i", 0.4968, 0, 0.2445], ["Pd", "2a", 0, 0, 0], ["Se", "4i", 0.3322, 0, 0.6616], ["S", "2c", 0, 0, 0.5], ["S", "4i", 0.33, 0, 0.1659]], "relaxed_in": "r²SCAN", "starting_structure": "a calculated one from the Alexandria database"}, "values": {"filled_shells": {"Y 4d": {"electrons_per_atom": 2.1, "centre_eV": null, "lower_mark_eV": null, "upper_mark_eV": -0.3}, "Pd 4d": {"electrons_per_atom": 9.3, "centre_eV": -3.65, "lower_mark_eV": -4.2, "upper_mark_eV": -3.4}, "Se 4p": {"electrons_per_atom": 4.6, "centre_eV": -4.95, "lower_mark_eV": -6.2, "upper_mark_eV": -3.9}, "S 3p": {"electrons_per_atom": 4.6, "centre_eV": -5.43, "lower_mark_eV": -6.4, "upper_mark_eV": -4.3}}, "states_at_the_fermi_level_per_eV_per_atom": 0.46, "mean_states_per_eV_per_atom_in_ranges_from_the_fermi_level": {"−1.5 to 0 eV": 0.33, "−0.3 to 0 eV": 0.41, "0 to 0.3 eV": 0.52, "0 to 1.5 eV": 0.56}, "shares_at_the_fermi_level_percent": {"Y 4d": 77, "S 3p": 4, "Se 4p": 3, "Pd 4d": 2, "the rest": 14}, "states_at_the_fermi_level_per_eV_per_atom_of_its_element": {"Y 4d": 0.71, "Pd 4d": 0.13, "Se 4p": 0.078, "S 3p": 0.076}}, "ground_state": {"method": "r²SCAN", "program": "our DFT code", "energy_above_hull_meV_per_atom": 27, "magnetic_order": "none"}, "notes_on_the_results": {"notes": ["Part of Y 4d lies far down, among the s bands, which pull its lower mark down to −10.0 eV, and can pull its centre too, which comes out at −3.46 eV, so neither is given as a value.", "Within 1.5 eV of the Fermi level the density of states, per eV and atom and averaged over about 0.1 eV, is highest (0.77) at +1.35 eV. Within 1.5 eV of the Fermi level it is lowest (0.029) at the lower end of that range."]}, "run_times": {"this_property": ["Our DFT code, r²SCAN single point with density of states (12 atoms, 405 k-points, 2,601-point k-mesh for the density of states): 96 s on 16 vCPUs (AMD EPYC)."]}}